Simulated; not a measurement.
{"formula": "MgZrZnIn", "space_group": "Pmmm", "property": "electric field gradients and quadrupole couplings", "method": {"name": "r²SCAN", "program": "dft", "known_error": "In our tests on 74 crystals, 83 quadrupole couplings of various elements lay typically 10% from the measured ones, and within 25% four times in five, though small ones can be far off."}, "notes": ["The gradients are for atoms at rest. Vzz is the tensor's principal value of largest size. A coupling is the size of eQVzz/h, for the isotope's tabulated quadrupole moment Q (Stone, IAEA, INDC(NDS)-0833, 2021).", "Spin–orbit coupling is left out, which can move the gradients at and beside In. In our tests it moved some heavy elements' by next to nothing, and Bi's in Bi₂Se₃ by over half."], "caution": "Some of these results are doubtful; see the notes after them.", "structure": {"cell": {"a": 4.175, "b": 4.326, "c": 4.336}, "sites": [["Mg", "1a", 0, 0, 0], ["Zr", "1g", 0, 0.5, 0.5], ["Zn", "1f", 0.5, 0.5, 0], ["In", "1d", 0.5, 0, 0.5]], "relaxed_in": "r²SCAN", "starting_structure": "a calculated one from the Alexandria database"}, "values": {"sites": {"Mg": {"Vzz_1e21_V_per_m2": 1.48, "asymmetry": 0.11, "isotope": "25Mg", "quadrupole_coupling_size_MHz": 7.13, "highest_NQR_line_MHz": 2.13}, "Zr": {"Vzz_1e21_V_per_m2": -1.7, "asymmetry": 0.8, "isotope": "91Zr", "quadrupole_coupling_size_MHz": 7.23, "highest_NQR_line_MHz": 1.98}, "Zn": {"Vzz_1e21_V_per_m2": 5.27, "asymmetry": 0.63, "isotope": "67Zn", "quadrupole_coupling_size_MHz": 15.5, "highest_NQR_line_MHz": 4.37}, "In": {"Vzz_1e21_V_per_m2": 14.8, "asymmetry": 0.45, "Vzz_axis": "along c", "isotope": "115In", "quadrupole_coupling_size_MHz": 277, "highest_NQR_line_MHz": 45.4}}}, "ground_state": {"method": "r²SCAN", "program": "dft", "energy_above_hull_meV_per_atom": 24, "magnetic_order": "none"}, "notes_on_the_results": {"notes": ["By Löwdin's projections, In's p orbital along the axis of Vzz holds 0.95 electrons, and the two across it 1.04 each on average. These counts move charge from anions to cations, so they compare only between sites with like neighbours, and to about 0.03 electron. In our tests an imbalance of under 0.2 electron followed the gradient poorly.", "At Mg, Zr and Zn, a coarser mesh of k-points may change the gradient by up to a quarter, or by 0.04 × 10²¹ V/m² where it is small.", "Where the asymmetry is near 1, Vzz's sign and axis say little."]}, "run_times": {"this_property": ["r²SCAN single point with electric field gradients, 2 runs (4 atoms): 8 s (5,096 k-points) and 21 s (12,312 k-points) on 16 vCPUs (AMD EPYC).", "r²SCAN single point (4 atoms, 2,662 k-points): 32 s on 4 vCPUs (AMD EPYC).", "Together these used 9.9 vCPU-minutes."]}}